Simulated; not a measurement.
{"formula": "MgCoP2O7", "space_group": "C2", "property": "effective masses", "method": {"name": "r²SCAN+U without spin–orbit coupling or phonons, as the bare bands' conductivity masses, averaged over each edge's carriers at 300 K", "program": "The DFT code and BoltzTraP2 26.3.1"}, "notes": ["A carrier's mass is the harmonic mean over directions.", "The distance to the next band is the least at one k-point, among the states within 0.1 eV of the edge.", "The moments are held in their order, which a real crystal may have lost at 300 K. Another order, even of nearly the same energy, can halve or double a heavy mass.", "Values are capped at 50 mₑ. A heavier mass is only rough, and the interpolation's noise can make it far too light.", "These masses can depend strongly on the U, and with the same U two codes differed by a quarter in one of our tests. Real carriers in such a crystal may hop as small polarons, which are left out.", "The remaining notes are on the crystal's structure and ground state.", "In our tests on oxides, the gap in r²SCAN with a U missed measured ones by 0.5 eV on average, and was about as often too wide as too narrow.", "r²SCAN+U can choose the wrong magnetic order, or give one to a crystal that really has none."], "caution": "Some of these results are doubtful; see the notes after them.", "structure": {"cell": {"a": 6.492, "b": 8.298, "c": 4.509, "beta": 103.4}, "sites": [["Mg", "2a", 0, 0, 0], ["Co", "2a", 0, 0.6224, 0], ["P", "4c", 0.2183, 0.3165, 0.4072], ["O", "2b", 0, 0.3363, 0.5], ["O", "4c", 0.1212, 0.8126, 0.2872], ["O", "4c", 0.2154, 0.1629, 0.2242], ["O", "4c", 0.2364, 0.4671, 0.2195]], "relaxed_in": "r²SCAN+U (U = 2.3 eV on Co)", "starting_structure": "a calculated one from the Materials Project"}, "values": {"electron_mass_mₑ": "over 50", "electron_masses_by_direction_mₑ": {"at 5° from the normal to the bc plane": "over 50", "along b": "over 50", "at 5° from c": "over 50"}, "electron_density_of_states_mass_mₑ": 40, "effective_density_of_conduction_states_at_300_K_per_cm3": 6.2e+21, "distance_to_the_next_conduction_band_of_its_spin_eV": 0.44, "hole_mass_mₑ": 13, "hole_masses_by_direction_mₑ": {"at 28° from the normal to the bc plane": 9.2, "along b": 15, "at 28° from c": 20}, "hole_density_of_states_mass_mₑ": 13, "effective_density_of_valence_states_at_300_K_per_cm3": 1.1e+21, "distance_to_the_next_valence_band_of_its_spin_eV": 0.17}, "ground_state": {"method": "r²SCAN+U", "program": "dft", "energy_above_hull_meV_per_atom": 5, "magnetic_order": "antiferromagnetic"}, "notes_on_the_results": {"notes": ["Electrons: 420 mₑ at 5° from the normal to the bc plane, 460 along b and 1100 at 5° from c, with a harmonic mean of 550. Their density-of-states mass, with all bands and valleys, is 39.6 mₑ. At the edge's own wavevector, the next band of its spin lies 0.49 eV higher. Among the states within 0.1 eV of the edge, that vertical distance falls to about 0.44 eV.", "The magnetic cell is twice as large as the crystal's primitive cell. That folds the bands, so the next band can be the same one, brought from another wavevector."], "on_the_method": {"known_error": "We have no test on magnets or on bands as narrow as its electrons' and holes', whose masses depend strongly on the functional and the U, and whose real carriers often hop as small polarons."}}, "run_times": {"this_property": ["r²SCAN+U single point with band energies, 5 runs (22 atoms, 180 k-points, spin-polarised): from 22 s (bands at 2 k-points) to 99 s (bands at 320 k-points) on 16 vCPUs (AMD EPYC), summing to 5.2 min.", "BoltzTraP2, band interpolation and Boltzmann transport (22 atoms, 10 bands, 199 irreducible k-points): 6 s on 4 vCPUs (AMD EPYC).", "Together these used 83 vCPU-minutes."]}}